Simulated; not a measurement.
{"material": "amorphous C₅₄H₄₆ at 2.159 g/cm³", "family": "covalent amorphous films", "design": {"base": "C", "second": "H", "second_percent": 46, "third": null, "third_percent": 0, "fourth": null, "fourth_percent": 0, "packing": 92}, "nominal_atomic_percent": {"C": 54.0, "H": 46.0}, "method": "One cell of this glass, which learned potentials quenched from the melt and DFT then relaxed. One cell's values scatter about the glass's. Springs hindered gas molecules from forming while it was hot, and where there is Si they also hinder any O from bonding to C or H. The density is an input. So fast a quench leaves far more dangling bonds than a real film has, and the composition may really crystallise or unmix. VASP then calculated the cells in r²SCAN+rVV10 at one k-point, without spin. A cell counts as relaxed if no force is over 0.15 eV/Å. A learned potential proposes how the ions follow a strain or a field, and directions in which it slides are pinned. That can leave one cell's modulus a fifth too high. The moduli are Voigt's averages, an upper bound. Neighbours are counted within 0.4 Å of the sum of their covalent radii but not across four-membered rings, and their means are over the atoms other than hydrogen. The mean bond length averages each kind of bond's median, and leaves out bonds to hydrogen. The formation energy is from the elements' crystals and molecules, whose runs had their own cutoff and k-meshes, with no correction. The electrons' responses are plain r²SCAN's. The spectrum is of independent electrons on a finer mesh, with the empty bands raised by HSE06's shift. The index is at 633 nm, from ε∞ in a finite field, with that spectrum's dispersion. A defect's absorption can pull a cell's index below √ε∞.", "check_against_measurements": {"summary": "Against measurements on deposited films, at their measured densities, this method's mean error, and its root-mean-square error in a change, were: Young's modulus 15% high and 31% (9 cases, and 4 with no value); index 31% high and 76% (10 cases, and 7 with no value); dielectric constant κ 4% low and 23% (13 cases, and 1 with no value). Over amorphous materials of all sorts, they were 1% high and 2% for 50 bond lengths, and 1% high and 13% for 53 coordination numbers. The index did no better than predicting no change. No formation energy or thermal conductivity was compared.", "properties": {"Young's modulus": {"bar": "missed, with an error in a change of 31%, against a bar of 22% and 143% for predicting no change", "least_change_taken_as_resolved": "37%"}, "dielectric constant κ": {"bar": "missed, with an error in a change of 23%, against a bar of 15% and 40% for predicting no change", "least_change_taken_as_resolved": "27%"}, "mean bond length": {"bar": "missed, with an error in a change of 2.7% among films, against a bar of 2% and 22% for predicting no change", "least_change_taken_as_resolved": "4%"}, "mean coordination number": {"bar": "missed, with an error in a change of 13% (15% among films), against a bar of 10% and 69% for predicting no change", "least_change_taken_as_resolved": "17%"}}, "failed": {"refractive index": "an error in a change of 76%, against a bar of 3.5% and 18% for predicting no change"}}, "atoms_in_the_cell": {"C": 80, "H": 68}, "density_g_per_cm3": 2.159, "youngs_modulus_gpa": 252.459, "mean_coordination": 3.6, "mean_bond_length_angstrom": 1.48, "formation_energy_ev_per_atom": 0.173, "pressure_gpa": 25.139, "bulk_modulus_gpa": 188.266, "shear_modulus_gpa": 98.887, "hse06_gap_between_levels_at_gamma_ev": 0.71, "failures": ["It gave no response to a field. The electrons didn't reach self-consistency."], "structure_from_the_learned_potential": {"cubic_cell_side_angstrom": 9.251, "positions_angstrom": {"C": [[7.73, 8.683, 8.671], [3.609, 8.722, 9.236], [6.175, 8.273, 5.029], [9.04, 3.351, 3.639], [8.308, 5.379, 0.302], [3.797, 2.135, 2.176], [0.517, 5.452, 9.214], [4.133, 4.303, 0.953], [2.795, 5.018, 0.595], [7.027, 1.699, 0.53], [7.194, 4.107, 5.473], [1.472, 8.284, 7.386], [3.918, 5.685, 5.482], [4.335, 5.699, 7.935], [3.602, 4.234, 3.226], [0.342, 2.074, 8.265], [0.032, 0.032, 3.47], [3.776, 4.308, 5.557], [7.285, 8.373, 2.501], [3.842, 1.532, 8.002], [6.004, 1.823, 5.894], [0.296, 9.102, 6.828], [3.124, 1.649, 5.739], [2.818, 0.258, 5.715], [2.523, 5.858, 1.849], [2.659, 8.156, 2.388], [2.58, 7.222, 1.357], [4.209, 0.226, 3.584], [2.898, 7.597, 4.586], [1.012, 3.49, 2.817], [3.498, 6.312, 4.262], [4.054, 8.605, 2.414], [3.329, 5.599, 3.121], [3.275, 2.247, 4.499], [4.597, 4.245, 7.817], [4.367, 2.181, 9.113], [0.037, 6.989, 2.551], [6.88, 0.69, 8.666], [3.565, 1.514, 3.369], [4.163, 6.36, 6.636], [4.256, 7.769, 6.813], [7.806, 4.073, 3.152], [1.994, 7.949, 3.526], [6.982, 7.35, 8.951], [3.782, 8.789, 4.828], [7.15, 1.223, 5.609], [3.411, 0.232, 8.139], [3.544, 3.604, 4.447], [0.555, 7.852, 3.655], [6.347, 6.931, 4.468], [1.414, 4.255, 0.276], [7.828, 9.098, 3.523], [3.635, 3.71, 6.845], [0.955, 3.298, 1.346], [0.286, 1.373, 6.871], [8.259, 8.473, 7.278], [7.059, 0.04, 4.711], [3.779, 3.5, 2.112], [7.539, 5.056, 8.295], [6.66, 3.871, 4.083], [4.939, 8.563, 5.762], [6.005, 1.813, 1.606], [0.526, 0.585, 2.175], [3.118, 7.383, 0.148], [3.088, 6.035, 8.714], [4.493, 3.513, 9.061], [8.341, 3.234, 5.801], [0.737, 5.119, 5.233], [3.513, 2.27, 6.865], [8.344, 1.913, 6.12], [2.869, 8.757, 7.012], [8.019, 7.323, 1.911], [8.237, 7.025, 6.933], [1.323, 3.255, 8.322], [4.589, 1.473, 1.142], [5.233, 5.318, 1.32], [7.713, 6.669, 0.774], [0.287, 3.703, 5.084], [7.138, 6.409, 7.734], [4.436, 9.225, 1.089]], "H": [[8.084, 6.925, 5.872], [1.17, 3.801, 7.399], [5.711, 6.721, 3.611], [1.345, 7.276, 7.008], [6.265, 1.226, 2.475], [6.259, 6.365, 7.108], [1.544, 5.36, 4.56], [0.916, 6.385, 0.32], [1.464, 4.409, 3.114], [0.383, 0.664, 4.282], [5.141, 6.172, 8.459], [0.104, 5.95, 2.828], [5.94, 2.498, 6.722], [6.226, 8.366, 2.374], [1.677, 2.738, 3.213], [0.737, 7.142, 1.747], [4.929, 6.353, 1.232], [1.112, 5.321, 6.233], [2.27, 2.767, 8.318], [5.261, 0.476, 3.703], [7.362, 6.735, 4.156], [8.531, 8.786, 0.14], [6.076, 5.163, 0.679], [1.171, 1.718, 6.349], [7.467, 8.888, 6.687], [7.177, 1.242, 7.793], [8.746, 2.307, 3.682], [9.199, 3.029, 1.053], [6.048, 6.215, 5.214], [0.273, 7.493, 4.635], [2.334, 7.401, 5.489], [8.166, 4.61, 1.042], [5.583, 4.116, 7.396], [5.852, 0.429, 8.446], [1.366, 8.21, 8.464], [5.16, 1.739, 5.253], [5.438, 8.86, 0.874], [5.849, 4.56, 3.904], [4.645, 7.698, 2.548], [2.279, 5.999, 7.993], [8.165, 4.498, 7.605], [7.063, 2.681, 0.058], [7.575, 5.116, 5.491], [6.396, 4.101, 6.189], [0.619, 1.325, 9.003], [9.182, 5.803, 5.045], [0.284, 8.888, 5.766], [0.576, 5.554, 8.14], [7.987, 1.55, 0.99], [1.133, 3.05, 5.259], [6.246, 2.881, 3.965], [9.184, 1.437, 1.926], [5.59, 5.163, 2.323], [6.709, 4.413, 8.537], [7.563, 3.662, 2.18], [5.108, 0.267, 6.257], [1.536, 5.606, 2.176], [0.466, 9.125, 1.36], [8.603, 2.42, 8.492], [2.682, 4.127, 7.162], [1.56, 0.891, 2.247], [5.99, 2.842, 1.938], [1.548, 2.414, 1.14], [1.847, 0.169, 5.244], [4.806, 7.909, 7.727], [7.955, 5.132, 3.018], [9.161, 6.535, 7.157], [5.943, 7.562, 9.198]]}}, "structure_relaxed_by_dft": {"cubic_cell_side_angstrom": 9.251, "positions_angstrom": {"C": [[7.738, 8.668, 8.676], [3.604, 8.743, 9.237], [6.193, 8.282, 5.008], [9.019, 3.358, 3.626], [8.305, 5.366, 0.317], [3.771, 2.131, 2.174], [0.513, 5.454, 9.212], [4.131, 4.314, 0.952], [2.795, 5.024, 0.575], [7.038, 1.709, 0.542], [7.186, 4.101, 5.467], [1.469, 8.258, 7.347], [3.944, 5.694, 5.468], [4.324, 5.713, 7.929], [3.577, 4.241, 3.212], [0.358, 2.027, 8.275], [0.062, 0.04, 3.486], [3.797, 4.319, 5.541], [7.303, 8.387, 2.523], [3.841, 1.542, 7.981], [5.991, 1.839, 5.979], [0.287, 9.082, 6.809], [3.098, 1.657, 5.726], [2.824, 0.261, 5.707], [2.518, 5.868, 1.833], [2.679, 8.153, 2.388], [2.547, 7.236, 1.341], [4.215, 0.249, 3.583], [2.93, 7.613, 4.584], [0.996, 3.493, 2.806], [3.52, 6.323, 4.25], [4.087, 8.599, 2.416], [3.334, 5.615, 3.103], [3.235, 2.257, 4.5], [4.578, 4.259, 7.805], [4.364, 2.191, 9.108], [0.039, 6.987, 2.569], [6.906, 0.695, 8.672], [3.523, 1.51, 3.354], [4.17, 6.372, 6.63], [4.259, 7.79, 6.814], [7.784, 4.073, 3.141], [2.019, 7.961, 3.527], [6.981, 7.344, 8.96], [3.809, 8.81, 4.828], [7.127, 1.241, 5.634], [3.399, 0.24, 8.141], [3.507, 3.62, 4.444], [0.574, 7.848, 3.662], [6.383, 6.909, 4.484], [1.411, 4.245, 0.258], [7.851, 9.124, 3.536], [3.634, 3.721, 6.836], [0.948, 3.291, 1.33], [0.29, 1.354, 6.871], [8.252, 8.454, 7.276], [7.048, 0.088, 4.698], [3.75, 3.508, 2.102], [7.533, 5.029, 8.312], [6.641, 3.879, 4.084], [4.966, 8.568, 5.765], [6.0, 1.842, 1.609], [0.544, 0.597, 2.184], [3.104, 7.397, 0.144], [3.077, 6.054, 8.701], [4.475, 3.518, 9.061], [8.344, 3.226, 5.797], [0.742, 5.115, 5.232], [3.508, 2.275, 6.865], [8.337, 1.91, 6.138], [2.876, 8.753, 7.004], [8.018, 7.328, 1.923], [8.236, 7.004, 6.937], [1.291, 3.251, 8.294], [4.59, 1.483, 1.146], [5.24, 5.316, 1.324], [7.707, 6.658, 0.798], [0.284, 3.701, 5.071], [7.138, 6.389, 7.744], [4.457, 9.23, 1.093]], "H": [[8.076, 6.899, 5.875], [1.064, 3.802, 7.385], [5.731, 6.645, 3.653], [1.355, 7.261, 6.927], [6.268, 1.285, 2.497], [6.258, 6.351, 7.115], [1.556, 5.357, 4.562], [0.923, 6.38, 0.331], [1.427, 4.424, 3.093], [0.412, 0.681, 4.297], [5.13, 6.173, 8.467], [0.088, 5.946, 2.863], [5.965, 2.483, 6.836], [6.238, 8.379, 2.421], [1.654, 2.736, 3.208], [0.735, 7.125, 1.754], [4.92, 6.353, 1.312], [1.115, 5.3, 6.24], [2.246, 2.785, 8.215], [5.257, 0.542, 3.703], [7.397, 6.726, 4.151], [8.553, 8.764, 0.134], [6.051, 5.221, 0.629], [1.183, 1.69, 6.354], [7.452, 8.864, 6.684], [7.239, 1.241, 7.806], [8.721, 2.311, 3.68], [9.185, 3.027, 1.044], [6.124, 6.219, 5.272], [0.302, 7.497, 4.653], [2.364, 7.405, 5.481], [8.178, 4.597, 1.062], [5.578, 4.145, 7.408], [5.877, 0.449, 8.427], [1.346, 8.149, 8.424], [5.136, 1.816, 5.347], [5.46, 8.876, 0.867], [5.832, 4.577, 3.901], [4.703, 7.709, 2.565], [2.259, 6.031, 7.988], [8.153, 4.455, 7.624], [7.089, 2.69, 0.063], [7.574, 5.111, 5.506], [6.395, 4.087, 6.191], [0.694, 1.282, 8.999], [9.188, 5.804, 5.037], [0.252, 8.884, 5.741], [0.567, 5.562, 8.14], [7.992, 1.554, 1.017], [1.129, 3.038, 5.228], [6.219, 2.886, 3.981], [9.183, 1.441, 1.945], [5.652, 5.101, 2.297], [6.695, 4.391, 8.554], [7.534, 3.641, 2.177], [5.161, 0.279, 6.255], [1.529, 5.603, 2.146], [0.469, 9.13, 1.371], [8.612, 2.332, 8.537], [2.655, 4.109, 7.127], [1.573, 0.923, 2.24], [5.964, 2.884, 1.906], [1.539, 2.402, 1.13], [1.858, 0.15, 5.231], [4.801, 7.929, 7.737], [7.92, 5.135, 2.983], [9.167, 6.525, 7.153], [5.937, 7.54, 9.202]]}}, "run_times": ["melt and quenches on learned NEPs in LAMMPS, and an anneal on PET-MAD-S 1.6, 6 runs (147 to 148 atoms): 5,894 to 9,495 s each on 4 vCPUs (AMD EPYC, Intel Xeon).", "r²SCAN+rVV10 relaxation in VASP, 6 runs (147 to 148 atoms): 418 to 875 s each on 16 vCPUs (AMD EPYC, Intel Xeon).", "r²SCAN response to a field in VASP (148 atoms): 528 s on 16 vCPUs (Intel Xeon).", "r²SCAN+rVV10 force constants in VASP (148 atoms): 460 s on 16 vCPUs (AMD EPYC).", "r²SCAN+rVV10 elastic constants in VASP, 6 runs (147 to 148 atoms): 495 to 913 s each on 16 vCPUs (AMD EPYC, Intel Xeon).", "HSE06 levels in VASP, 4 runs (147 to 148 atoms): 58 to 386 s each on 16 vCPUs (AMD EPYC).", "r²SCAN optical spectrum in VASP, 4 runs (147 to 148 atoms): 397 to 686 s each on 16 vCPUs (AMD EPYC, Intel Xeon).", "r²SCAN response to a field in VASP, with no result, 3 runs: 86 to 2,700 s each on 16 vCPUs (AMD EPYC, Intel Xeon)."]}